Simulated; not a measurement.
{"formula": "GdIn3S6", "space_group": "P2_1/m", "property": "refractive index and optical absorption", "method": {"name": "r²SCAN by independent particles, moved to HSE06's gap, without excitons, local fields, phonons or spin–orbit coupling", "program": "dft", "known_error": "We have no test on magnets, and in our tests on 54 other crystals with direct gaps over 1.2 eV, it missed the refractive index measured below the gap by 3% on average."}, "notes": ["In a magnet one shift for all transitions is crude, and those within an ion's own shell, which colour many such crystals, are missing. r²SCAN misplaces the f levels of Gd, so the transitions from or to them are unreliable.", "Spin–orbit coupling, which is left out, may change the gap and this spectrum.", "The onsets share the error of HSE06's gap. In our tests on 150 semiconductors to which it gave 1 to 4 eV, HSE06 missed the measured gap by 0.3 eV on average, and was up to about 1 eV too narrow in ionic ones.", "The remaining notes are on the crystal's structure and ground state.", "The gap in r²SCAN is typically 20 to 30% too narrow, by our tests.", "r²SCAN can choose the wrong magnetic order, or give one to a crystal that really has none."], "caution": "The crystal's structure or ground state is in some doubt; see the notes after the results.", "structure": {"cell": {"a": 10.883, "b": 3.865, "c": 11.242, "beta": 112.14}, "sites": [["Gd", "2e", 0.2035, 0.25, 0.0524], ["In", "2e", 0.3339, 0.25, 0.4402], ["In", "2e", 0.597, 0.25, 0.1694], ["In", "2e", 0.9823, 0.25, 0.7044], ["S", "2e", 0.1046, 0.25, 0.4514], ["S", "2e", 0.2397, 0.25, 0.7967], ["S", "2e", 0.5612, 0.25, 0.3958], ["S", "2e", 0.5877, 0.25, 0.9275], ["S", "2e", 0.7598, 0.25, 0.7425], ["S", "2e", 0.9631, 0.25, 0.102]], "relaxed_in": "r²SCAN", "starting_structure": "a calculated one from the Open Quantum Materials Database"}, "values": {"refractive_index_at_long_wavelengths": 2.73, "electronic_permittivity": 7.44, "refractive_index_at_589_nm": 3.04, "refractive_index_at_589_nm_by_polarisation": {"at 51° from c": 2.93, "along b": 3.01, "at 28° from a": 3.16}, "birefringence_at_long_wavelengths": 0.079, "birefringence_at_589_nm": 0.232, "abbe_number": null, "onset_of_direct_absorption_at_1_per_μm_eV": 2.22, "onset_above_band_gap_eV": 0.29, "onset_of_direct_absorption_at_10_per_μm_eV": 3.0, "direct_absorption_at_589_nm_per_μm": 0, "efficiency_of_an_ideal_solar_cell_0.5_μm_thick_by_direct_absorption_percent": 15.8}, "ground_state": {"method": "r²SCAN", "program": "dft", "energy_above_hull_meV_per_atom": 28, "magnetic_order": "ferromagnetic", "kind_of_order_is_decided_in_this_method": false}, "notes_on_the_results": {"notes": ["Every transition is moved up by 0.42 eV, which makes the least direct gap 2.11 eV, as in HSE06. The band gap in HSE06 is 1.93 eV, and without phonons nothing is absorbed between the two.", "The transition across r²SCAN's least direct gap, at Γ, is allowed: its Kane energy 2|p|²/m is 3.99 eV, as a mean over polarisations. That is summed over the 2 transitions within about 0.03 eV of the lowest.", "Some polarisation reaches 1 per μm at 2.13 eV, and at 2.54 eV all of them do, a spread of 0.41 eV. The first polarisation lies at 30° from c and the last at 53° from a, 89° apart.", "Up to 9 eV, the mean ε₂, smoothed by 0.1 eV, has a peak of 11 at 5.9 eV.", "The mean index rises by 0.2736 from 656 to 486 nm, for an Abbe number of 7.5, which doesn't count, since the crystal absorbs at or near those wavelengths.", "Sunlight (AM1.5G) offers 16.2 mA/cm² above the band gap of 1.93 eV, of which a film 500 nm thick on a mirror, with no reflection at its front, absorbs 10.6 by direct transitions. With only the radiative loss of a perfect absorber with that gap, a film's efficiency would be 15.8%.", "The remaining notes are on the crystal's structure and ground state.", "The magnetic order is undecided, since the lowest states are too close to rank with confidence."]}, "run_times": {"this_property": ["HSE06 single point with band energies (20 atoms, 18 k-points, bands at 7 k-points, spin-polarised): 55 s on 16 vCPUs (AMD EPYC).", "PBEsol+U single point (20 atoms, 8 k-points, spin-polarised): 15 s on 4 vCPUs (Intel Xeon).", "HSE06 single point (20 atoms, 18 k-points, spin-polarised): 47 s on 16 vCPUs (AMD EPYC).", "r²SCAN single point with independent-particle optics (20 atoms, 100 k-points, 50-point k-mesh for the optics, 207 bands, k·p interpolation between the k-points, spin-polarised): 69 s on 16 vCPUs (AMD EPYC).", "r²SCAN single point with independent-particle optics (20 atoms, 100 k-points, 1 k-point for the optics, 58 empty bands, spin-polarised): 75 s on 16 vCPUs (AMD EPYC).", "Together these used 67 vCPU-minutes."]}}